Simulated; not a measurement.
{"formula": "LaOBr", "space_group": "P4/nmm", "property": "the gap and the moments in a hybrid functional", "method": {"name": "a hybrid functional, starting from the crystal as relaxed in r²SCAN", "program": "dft", "settings": {"hybrid": "r2SCANh"}, "run_in": "r²SCANh", "as_run": ["The DFT code calculated the crystal as relaxed in r²SCAN, with no atom moved, in r²SCANh, which has 10% exact exchange at every range, with the rest of exchange and correlation from r²SCAN."], "in_general": "Bands and any moments are made self-consistent in the hybrid from the ground state's magnetic order, with atoms held and without spin–orbit coupling. The less a crystal screens, the more exact exchange it needs. In our tests against 125 nonmagnetic solids' measured gaps, HSE06 was mostly nearer where PBE0 gave under 5 eV, which averaged 0.5 too wide. PBE0 was nearer above. Beyond 6.5 eV both fell short. The DFT code gives the levels and the moments, and our own scripts find the band edges among them."}, "notes": ["The DFT code calculated the crystal as relaxed in r²SCAN, with no atom moved, in r²SCANh, which has 10% exact exchange at every range, with the rest of exchange and correlation from r²SCAN."], "structure": {"origin_choice": 2, "cell": {"a": 4.142, "c": 7.647}, "sites": [["La", "2c", 0.25, 0.25, 0.1572], ["O", "2a", 0.75, 0.25, 0], ["Br", "2c", 0.25, 0.25, 0.6427]], "relaxed_in": "r²SCAN", "starting_structure": "a measured one from the Crystallography Open Database"}, "values": {"band_gap_by_r²SCANh_in_eV": 5.17}, "notes_on_the_results": {"notes": ["Band gap (r²SCANh): 5.17 eV, direct, at Γ. r²SCAN's own gap is 4.29 eV, and direct."]}, "run_times": {"this_calculation": ["r²SCANh single point with band energies (6 atoms, 75 k-points, bands at 2 k-points): 9 s on 16 vCPUs (AMD EPYC)."]}}